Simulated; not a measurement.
{"step": "CH2NH2* → CH2NH* + H*", "face": "Mo(110)", "about": "Part of a network of reactions for the thermal atomic layer deposition of Mo on itself. The slab was cut from the crystal at rev-vdW-DF2's lattice (a = 3.149 Å), and is 6.7 Å thick, with its lowest 50% of atoms held. In rev-vdW-DF2's tests of this slab with Cl, CO and an adatom, a finer k-mesh than the energies' moved an energy of adsorption by up to 0.03 eV (1.5%), a wider cell (where the site was the same) by 0.02 eV (0.8%), and more held layers by 0.02 eV (0.9%), where the percentages are of those energies' mean size. ", "method": "Plane-wave PAW DFT in our DFT code. rev-vdW-DF2 made the structures and vibrations, from starts that learned potentials proposed, and r²SCAN+rVV10, optB88-vdW and RPBE are single points on those structures. optB88-vdW is close kin to rev-vdW-DF2, so their agreement shows little, and RPBE has no dispersion, so it binds large fragments too weakly. A star marks what is adsorbed. Each fragment is alone in its cell on a clean face, where a film that grows is crowded and rough. Energies are electronic, with no zero-point energy unless they say so. The slab is Mo64, with its lowest 32 atoms held, in a cell of 1.12 nm² by 22.5 Å, with a dipole correction. Its k-mesh is 2×2 shifted for structures and 3×3 for energies, which are extrapolated from a Gaussian smearing of 0.2 eV. Each energy had a search for lower electronic states. rev-vdW-DF2's also tested for a magnet, and the other methods have spin only where it found one. Wavenumbers are with the slab held still, so by the reduced mass the stretch of a bond to one of its atoms is too low, by up to about half where that atom is much the lighter. Reactants and products are each at their lowest found, and apart, from runs that aren't among those timed here. Atoms count as bonded within 1.22 times the sum of their covalent radii plus 0.1 Å, and hollows of different stacking aren't told apart.", "search": "The learned potential PET-MAD began 18 scans and 40 guesses with the bonds half made, and refined the lowest, which it also tried at 24 other places. Another learned potential climbed from 32 copies of the lowest tops. DFT tried 3 of the lowest paths, and a lower one may exist. Moves between sites and conformers are taken to be faster than the step. One calculator jumped between all these structures, which is the likely cause of any warning on its trajectory's energy.", "known_errors": ["Against 15 barriers of small molecules on Ru, Rh, Ir and NiAl, derived from measurements (three are those of functionals that match molecular beams, one of them RPBE), the mean absolute error was 0.41 eV (46% of the mean size) in rev-vdW-DF2, 0.50 (55%) in r²SCAN+rVV10, 0.35 (39%) in optB88-vdW and 0.16 (18%) in RPBE. On average rev-vdW-DF2 put the 7 from the gas 0.56 eV (77%) too low, the 5 splittings on the surface 0.29 eV (31%) too low and the 3 recombinations 0.28 eV (22%) too high. In rev-vdW-DF2, 29 differences between them of over 0.2 eV (0.87 on average) were 58% off, and 86% had the right sign. So rev-vdW-DF2 missed our pass mark (0.2 eV and 25%, with differences under 50% off and 85% right in sign). RPBE met it. Trends between faces are barely tested. No measured case had a halogen, a precursor or a large ligand, or was on Mo or a silicide.", "A random 162 steps were searched again on PET-MAD alone, about three times as hard and from another seed. In rev-vdW-DF2 its top was over 0.1 eV lower (about 14% of a typical barrier) in 24, and that much higher in 11. Only 10 of the lower ones were converged saddles that lead to the products, and those were at most 0.5 eV lower.", "As a test of the program alone, VASP made r²SCAN+rVV10 single points on the same structures for 1099 steps of smaller fragments without spin. Its barriers differed from our DFT code's by a mean 0.004 eV (0.6% of their mean size), and by at most 0.03."], "outcome": "The top is a saddle that was converged on DFT's forces, with a negative curvature along its mode. DFT relaxations from its two sides gave the structures before and after it. Those could stop at 0.05 eV/Å, so either may be a shelf and no true minimum.", "top_above_the_reactants_eV": {"rev-vdW-DF2": 0.88, "r²SCAN+rVV10": 0.91, "optB88-vdW": 0.94, "RPBE": 0.97, "range": "0.09 eV, 10% of their mean size (0.06 eV without RPBE)"}, "reaction_energy_eV": {"rev-vdW-DF2": -0.86, "r²SCAN+rVV10": -0.96, "optB88-vdW": -0.83, "RPBE": -0.73, "range": "0.23 eV, 27% of their mean size (0.13 eV without RPBE)", "signs": "agree"}, "rates": {"about": "By transition-state theory, at kT/h over the highest in free energy of the top and the two sides, with no tunnelling, diffusion or count of equivalent paths. Where two fragments meet, a constant is per site, and is to be multiplied by both coverages. The adsorbate's atoms vibrate harmonically on a rigid slab, with imaginary modes and those under 50 cm⁻¹ raised to that, which understates the entropy of what is loosely bound.", "°C": [200, 300, 400], "forward": {"rev-vdW-DF2_zero_point_change_to_the_top_eV": -0.17, "rev-vdW-DF2_prefactor_over_the_top_at_300_°C_per_s": "3.8e+12", "log10_rate_constant_per_s": {"rev-vdW-DF2": [5.1, 6.4, 7.4], "r²SCAN+rVV10": [4.7, 6.1, 7.1], "optB88-vdW": [4.4, 5.9, 6.9], "RPBE": [4.1, 5.6, 6.7], "range": [1.0, 0.8, 0.7], "range_without_RPBE": [0.7, 0.5, 0.5]}}, "backward": {"rev-vdW-DF2_zero_point_change_to_the_top_eV": -0.01, "rev-vdW-DF2_prefactor_over_the_top_at_300_°C_per_s": "1.2e+13", "log10_rate_constant_per_s": {"rev-vdW-DF2": [-5.4, -2.2, 0.1], "r²SCAN+rVV10": [-6.8, -3.3, -0.8], "optB88-vdW": [-5.8, -2.4, -0.1], "RPBE": [-5.0, -1.8, 0.5], "range": [1.8, 1.5, 1.3], "range_without_RPBE": [1.4, 1.1, 0.9]}}}, "in_rev-vdW-DF2": {"apart": {"CH2NH2*": "C to 2 Mo; N to 1 Mo", "CH2NH*": "C to 3 Mo; H to 1 Mo; N to 2 Mo", "H*": "H to 3 Mo"}, "along_the_path": {"before": {"eV_against_the_top_on_the_structures_mesh": -0.81, "parting_N4–H5_Å": 1.02, "bonded": "C to 2 Mo; N to 1 Mo"}, "top": {"eV_against_the_top_on_the_structures_mesh": 0.0, "parting_N4–H5_Å": 1.33, "bonded": "C to 2 Mo; H to 1 Mo (×2); N to 2 Mo"}, "after": {"eV_against_the_top_on_the_structures_mesh": -1.53, "parting_N4–H5_Å": 2.91, "bonded": "C to 2 Mo; H to 1 Mo; N to 2 Mo; H to 3 Mo"}}, "at_the_top": {"bonds_to_the_slab_Å": {"C1–Mo(s)": [2.25, 2.36], "H2–Mo(s)": [2.09], "N4–Mo(s)": [2.24, 2.28], "H5–Mo(s)": [1.91]}, "own_bonds_Å": {"C1–H2": 1.15, "C1–H3": 1.09, "C1–N4": 1.44, "N4–H5": 1.33, "N4–H6": 1.03}, "bader_charge_e": -0.63, "bader_charges_e": {"C1": -0.05, "H2": -0.01, "H3": 0.06, "N4": -1.09, "H5": 0.07, "H6": 0.39}, "work_function_eV": {"clean": 4.84, "with_it": 4.26}, "d_band_centre_of_the_bonded_atoms_when_clean_eV": -0.21, "largest_move_of_a_slab_atom_Å": 0.16, "wavenumbers_cm-1": "1290i 168 215 252 406 479 594 686 885 998 1044 1114 1207 1370 1488 2433 3031 3347", "structure_Å": "C1 0.00 0.00 1.92; H2 0.52 -1.01 2.06; H3 -0.76 0.09 2.70; N4 0.96 1.08 1.87; H5 2.10 0.42 1.72; H6 0.96 1.75 2.65; Mo(s) 0.44 -1.29 -0.01; Mo(s) -0.47 1.33 0.16; Mo(s) 2.28 1.27 0.02"}}, "run_times": ["a search for a fragment's poses with the learned potential PET-MAD (70 atoms): 76 s on 16 vCPUs (AMD EPYC).", "a search for a step's saddles with the learned potential PET-MAD (70 atoms): 559 s on 16 vCPUs (AMD EPYC).", "rev-vdW-DF2 search for a saddle and its ends in our DFT code, with the learned potential PET-MAD choosing the steps (70 atoms): 688 s on 16 vCPUs (AMD EPYC).", "rev-vdW-DF2 relaxation of a slab in our DFT code (64 atoms): 29 s on 16 vCPUs (AMD EPYC).", "rev-vdW-DF2 single point on a slab in our DFT code, with a search for lower electronic states, 3 runs (64 to 70 atoms): 19 to 242 s each on 16 vCPUs (AMD EPYC).", "r²SCAN+rVV10 single point on a slab in our DFT code, with a search for lower electronic states, 2 runs (64 to 70 atoms): 123 to 127 s each on 16 vCPUs (AMD EPYC).", "optB88-vdW single point on a slab in our DFT code, with a search for lower electronic states, 2 runs (64 to 70 atoms): 37 to 44 s each on 16 vCPUs (AMD EPYC).", "RPBE single point on a slab in our DFT code, with a search for lower electronic states, 2 runs (64 to 70 atoms): 31 to 32 s each on 16 vCPUs (AMD EPYC).", "searches for saddles and their ends with a learned potential, and not DFT (70 atoms): 15 s on one shared H100.", "rev-vdW-DF2 force constants of an adsorbate by finite differences in our DFT code (70 atoms): 409 s on 16 vCPUs (AMD EPYC)."]}